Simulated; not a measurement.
{"formula": "Ni2NbSn", "space_group": "Fm-3m", "property": "relaxed structure and ground state", "method": {"name": "LDA", "program": "dft", "in_general": "The crystal is relaxed with density functional theory in a plane-wave PAW code, using LDA, the local density approximation, with spin. DFT starts from a learned potential's guess (PET-MAD or PET-OMat) where that lies near the starting structure, and from the starting structure too where the guess goes far. A few collinear magnetic orders are tried wherever a moment survives, and the relaxation keeps the starting symmetry unless such an order lowers it. All this is at 0 K, for perfectly ordered crystals, without zero-point energy, spin–orbit coupling, a Hubbard U or long-range dispersion forces.", "caveats": ["Its PAW files were made for PBE, and in tests two programs' LDA formation energies typically differed by 0.01 eV per atom, and by 0.02 in oxides."]}, "values": {"volume_Å3_per_atom": 13.94, "density_g_per_cm3": 9.8, "formation_energy_eV_per_atom": -0.246, "band_gap_eV": 0.0, "magnetic_order": "none"}, "structure": {"cell": {"a": 6.064}, "sites": [["Ni", "8c", 0.25, 0.25, 0.25], ["Nb", "4a", 0, 0, 0], ["Sn", "4b", 0.5, 0.5, 0.5]], "relaxed_in": "LDA", "starting_structure": "a measured one from the Crystallography Open Database", "before_relaxation": {"space_group": "Fm-3m", "cell": {"a": 6.179}, "sites": [["Ni", "8c", 0.25, 0.25, 0.25], ["Nb", "4a", 0, 0, 0], ["Sn", "4b", 0.5, 0.5, 0.5]]}}, "measured": ["Measured at an unlisted temperature: a = 6.179 Å (Wernick et al., Materials Letters 2, 90, 1983; COD 1539316). The relaxed volume is 5.5% smaller."], "notes_on_the_results": {"notes": ["Relaxed Ni₂NbSn: space group Fm-3m, 4 atoms in the primitive cell, 13.94 Å³ per atom, 9.80 g/cm³", "Neighbours: Ni has 4 Nb at 2.63 Å, 4 Sn at 2.63 Å and 6 Ni at 3.03 Å. Nb has 8 Ni at 2.63 Å and 6 Sn at 3.03 Å. Sn has 8 Ni at 2.63 Å and 6 Nb at 3.03 Å.", "Formation energy: −0.246 eV per atom, from ferromagnetic fcc Ni (space group Fm-3m), bcc Nb (space group Im-3m) and white Sn (space group I4_1/amd; LDA puts this form 18 meV per atom lower than grey Sn).", "Magnetism: no moments. No lower state came from starting with parallel or opposed spins.", "Band gap (LDA): none, so it is a metal. The density of states at the Fermi level, averaged over about 0.1 eV, is 0.57 per eV per atom."]}, "run_times": {"this_calculation": ["LDA single point, 7 runs: from 4 s (4 atoms, 8×8×8 k-mesh, spin-polarised, light settings) to 12 s (8 atoms, 256 k-points, spin-polarised, light settings) on 4 vCPUs (Intel Xeon), summing to 53 s.", "LDA relaxation, 2 runs (4 atoms): 8 s (9×9×9 k-mesh, 5 steps) and 11 s (16×16×16 k-mesh, 4 steps) on 4 vCPUs (Intel Xeon).", "LDA single point with band energies (4 atoms, 9×9×9 k-mesh, bands at 132 k-points): 8 s on 4 vCPUs (Intel Xeon).", "Together these used 5.3 vCPU-minutes."]}}